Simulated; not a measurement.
{"formula": "ScZn4Ga2", "space_group": "Cmmm", "property": "plasma frequency and Fermi velocity", "method": {"name": "r²SCAN", "program": "The DFT code and BoltzTraP2 26.3.1", "known_error": "In our tests on 28 metals, its plasma frequencies missed the measured ones by 13% in the median and were mostly too high, most of all in the magnets Fe and FeSn, at 1.7 and 2.6 times the measured."}, "notes": ["BoltzTraP2 interpolated the bands from 791 irreducible k-points. The sums over the Fermi surface are at 300 K, without spin–orbit coupling. The plasma frequency is Drude's, unscreened. All electrons are taken to have one mean free path λ, which isn't calculated. Correlations that make electrons heavier are left out."], "values": {"plasma_frequency_eV": 5.84, "rms_fermi_velocity_1e5_m_per_s": 8.49, "resistivity_times_mean_free_path_1e-16_ohm_m2": 12.9, "lowest_plasma_frequency_eV": 5.73, "highest_plasma_frequency_eV": 6.01, "resistivity_times_mean_free_path_along_best_axis_1e-16_ohm_m2": 12.0, "resistivity_times_mean_free_path_along_worst_axis_1e-16_ohm_m2": 13.4}, "structure": {"cell": {"a": 3.948, "b": 14.682, "c": 3.885}, "sites": [["Sc", "2a", 0, 0, 0], ["Zn", "4i", 0, 0.3102, 0], ["Zn", "4j", 0, 0.1846, 0.5], ["Ga", "4j", 0, 0.4196, 0.5]], "relaxed_in": "r²SCAN", "starting_structure": "a calculated one from the Alexandria database"}, "ground_state": {"method": "r²SCAN", "program": "dft", "energy_above_hull_meV_per_atom": 64, "magnetic_order": "none"}, "notes_on_the_results": {"notes": ["The plasma frequency is 6.01 eV along b, 5.79 along a and 5.73 along c, with a root mean square of 5.84. On their own k-mesh, these sums have 0.29 states per eV and atom at the Fermi level.", "The resistivity times λ is 12.0 × 10⁻¹⁶ Ω m² along b, 13.4 along a and 13.4 along c, with a harmonic mean of 12.9."]}, "run_times": {"this_property": ["r²SCAN single point with band energies (7 atoms, 400 k-points, bands at 132 k-points): 10 s on 4 vCPUs (AMD EPYC).", "r²SCAN single point with band energies, 4 runs (7 atoms, 400 k-points): from 7 s (bands at 320 k-points) to 13 s (bands at 791 k-points) on 16 vCPUs (AMD EPYC), summing to 36 s.", "BoltzTraP2, band interpolation and Boltzmann transport, 3 runs (7 atoms, 4 bands): from 10 s (132 irreducible k-points) to 13 s (791 irreducible k-points) on 4 vCPUs (AMD EPYC), summing to 35 s.", "Together these used 13 vCPU-minutes."]}}